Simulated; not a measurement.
{"formula": "TiTa4Ir5", "space_group": "P4/mmm", "property": "Mössbauer parameters", "of": {"nucleus": "193Ir"}, "method": {"name": "r²SCAN", "program": "dft", "known_error": "These runs use's own PAW data, which differ from the ground state's."}, "notes": ["Spin–orbit coupling is left out, which can move the gradients at and beside Ta and Ir. In our tests it moved some heavy elements' by next to nothing, and Bi's in Bi₂Se₃ by over half."], "caution": "Some of these results are doubtful; see the notes after them.", "values": {"sites": {"Ir1": {"isomer_shift_mm_per_s": 0.91, "quadrupole_splitting_mm_per_s": 0.17}, "Ir2": {"isomer_shift_mm_per_s": 1.16, "quadrupole_splitting_mm_per_s": 0.79, "Vzz_1e21_V_per_m2": 5.11, "asymmetry": 0, "Vzz_axis": "along c"}, "Ir3": {"isomer_shift_mm_per_s": 0.88, "quadrupole_splitting_mm_per_s": -0.47, "Vzz_1e21_V_per_m2": -3.06, "asymmetry": 0, "Vzz_axis": "along c"}}, "mean_isomer_shift_mm_per_s": 1.0}, "structure": {"cell": {"a": 2.882, "c": 18.809}, "sites": [["Ti", "1a", 0, 0, 0], ["Ta", "2g", 0, 0, 0.1945], ["Ta", "2g", 0, 0, 0.3981], ["Ir", "1d", 0.5, 0.5, 0.5], ["Ir", "2h", 0.5, 0.5, 0.0901], ["Ir", "2h", 0.5, 0.5, 0.2967]], "relaxed_in": "r²SCAN", "starting_structure": "a calculated one from the Alexandria database"}, "ground_state": {"method": "r²SCAN", "program": "dft", "energy_above_hull_meV_per_atom": 10, "magnetic_order": "none"}, "notes_on_the_results": {"notes": ["The parameters are for atoms at rest. Velocities are for the γ ray of 73 keV. The splitting has the sign of eQVzz, for the ground level's tabulated quadrupole moment Q of +751 mb (Stone, IAEA, INDC(NDS)-0833, 2021). A site's number counts its element's sites in the structure's order.", "At Ir1, a coarser mesh of k-points changes the quadrupole splitting by 0.06 mm/s.", "So its gradient, in 10²¹ V/m², isn't given as a value: Vzz = +1.12 along c and η = 0.", "At Ir2, a coarser mesh of k-points changes the quadrupole splitting by 0.04 mm/s.", "At Ir3, a coarser mesh of k-points changes the quadrupole splitting by 0.08 mm/s.", "By Löwdin's projections in the DFT code, Ir1's d orbitals hold 7.92 electrons, and dxy + dx²−y² − (dxz + dyz)/2 − dz² is −0.01, with z along the axis of Vzz; Ir2's d orbitals hold 7.95 electrons, and dxy + dx²−y² − (dxz + dyz)/2 − dz² is −0.04, with z along the axis of Vzz; Ir3's d orbitals hold 7.91 electrons, and dxy + dx²−y² − (dxz + dyz)/2 − dz² is −0.01, with z along the axis of Vzz. These counts move charge from anions to cations, so they compare only between sites with like neighbours, and to about 0.03 electron. A positive imbalance makes Vzz more positive, but uneven p orbitals, which aren't counted, often outweigh it.", "The isomer shift is against Ir metal, from the density at the nucleus by a straight line that is fitted to the measured shifts of 7 sites. So few sites make the known error itself unsure, and five of them are complex ions, which we calculated in salts of our own choice."]}, "run_times": {"this_property": ["r²SCAN single point with electric field gradients (10 atoms, 2,352 k-points): 99 s on 4 vCPUs (Intel Xeon).", "r²SCAN single point with electric field gradients on a coarser k-mesh as a check (10 atoms, 1,296 k-points): 2.2 min on 4 vCPUs (Intel Xeon).", "r²SCAN single point (10 atoms, 576 k-points): 29 s on 4 vCPUs (AMD EPYC).", "Together these used 18 vCPU-minutes."]}}